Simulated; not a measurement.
{"formula": "Fe2AlSi", "space_group": "Pm-3m", "property": "magnetic moments under pressure", "method": {"name": "r²SCAN, from cells of slightly less and more volume with the shape and atoms relaxed, at 0 K", "program": "dft", "known_error": "In our tests of r²SCAN on three strongly magnetic metals, the net moment's fall with pressure was within 12% of the measured one in two of them, but three times too small in YFe₂, and in 29 crystals whose d ln m/d ln V was 1 or more, another meta-GGA found no magnetic order in half, and typically differed by a factor of two in the rest."}, "notes": ["The remaining notes are on the crystal's structure and ground state.", "r²SCAN puts the magnetic metals Cr, Fe and Co too low in energy beside many of their compounds, so one that has been made can seem unstable, most of all where that element is among its competing phases."], "caution": "The crystal's structure or ground state is in some doubt; see the notes after the results.", "values": {"log_moment_slope_with_log_volume": 1.35, "hydrostatic_bulk_modulus_GPa": 233}, "structure": {"cell": {"a": 5.561}, "sites": [["Fe", "8g", 0.2579, 0.2579, 0.2579], ["Al", "1a", 0, 0, 0], ["Al", "3d", 0.5, 0, 0], ["Si", "1b", 0.5, 0.5, 0.5], ["Si", "3c", 0, 0.5, 0.5]], "relaxed_in": "r²SCAN", "starting_structure": "a calculated one from the Open Quantum Materials Database"}, "ground_state": {"method": "r²SCAN", "program": "dft", "energy_above_hull_meV_per_atom": 29, "magnetic_order": "ferromagnetic", "kind_of_order_is_decided_in_this_method": false}, "notes_on_the_results": {"notes": ["With 2% less and more volume (steps of 0.02 in ln V), and the shape and atoms relaxed, in the same magnetic order, the pressure changes by +4.86 and −4.46 GPa, which is a bulk modulus of 233 GPa.", "The integral of the spin density's size, which is 0.12 μB per atom, changes by −2.82% when squeezed and by +2.60% when stretched, so d ln m/d ln V is 1.35. The net moment changes by −0.007 and +0.006 μB per formula unit.", "The remaining notes are on the crystal's structure and ground state.", "The magnetic order is undecided, since the lowest states are too close to rank with confidence. DFT often gives a metal weak moments that the real one lacks, so this one's may not be real."]}, "run_times": {"this_property": ["r²SCAN relaxation in a fixed cell, 3 runs (16 atoms, 500 k-points, spin-polarised): from 15 s (1 step) to 22 s (3 steps) on 16 vCPUs (AMD EPYC), summing to 58 s."]}}